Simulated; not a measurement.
{"formula": "Ba3Zr2S7", "space_group": "P4_2/mnm", "property": "the gap in a hybrid made for molecules, with unscreened exchange at long range", "method": {"name": "a long-range corrected hybrid, starting from the crystal as relaxed in r²SCAN+rVV10", "program": "dft", "settings": {"hybrid": "CAM-B3LYP"}, "run_in": "CAM-B3LYP", "as_run": ["The DFT code calculated the crystal as relaxed in r²SCAN+rVV10, with no atom moved, in CAM-B3LYP, which has 19% exact exchange at short range and 65% at long range, with parameters fitted to molecules."], "in_general": "CAM-B3LYP (Yanai et al., 2004) and LC-ωPBE (Vydrov and Scuseria, 2006) lack a crystal's screening. Spin–orbit coupling and zero-point motion are left out. Allowing for those, in our tests CAM-B3LYP's gaps were 1 to 3 eV too wide in semiconductors and main-group oxides, and LC-ωPBE's 4 to 5, reaching 5 and 7 with partly filled d shells. CAM-B3LYP was within about 1 eV in alkali halides and alkaline-earth fluorides. The DFT code gives the levels and the moments. Our own scripts find the band edges, taking levels between the k-mesh's points from a like hybrid of shorter range."}, "notes": ["The DFT code calculated the crystal as relaxed in r²SCAN+rVV10, with no atom moved, in CAM-B3LYP, which has 19% exact exchange at short range and 65% at long range, with parameters fitted to molecules."], "values": {"band_gap_by_CAM-B3LYP_in_eV": 4.28}, "structure": {"cell": {"a": 7.094, "c": 25.373}, "sites": [["Ba", "4f", 0.2455, 0.2455, 0], ["Ba", "8j", 0.2624, 0.2624, 0.1813], ["Zr", "8j", 0.2506, 0.2506, 0.4002], ["S", "4e", 0, 0, 0.1111], ["S", "4e", 0, 0, 0.4176], ["S", "4g", 0.2087, 0.7913, 0], ["S", "8h", 0, 0.5, 0.0956], ["S", "8j", 0.2174, 0.2174, 0.3019]], "relaxed_in": "r²SCAN+rVV10", "starting_structure": "a measured one from the Crystallography Open Database"}, "notes_on_the_results": {"notes": ["Band gap (CAM-B3LYP): 4.28 eV, indirect, from M to Γ. The least direct gap is 4.32 eV, at Γ. r²SCAN+rVV10's own gap is 1.09 eV, and its least direct gap is 1.17 eV."]}, "run_times": {"this_calculation": ["CAM-B3LYP single point (48 atoms, 9 k-points): 2.2 min on 32 vCPUs (AMD EPYC).", "The DFT code, double-range-separated hybrid single point with band energies (48 atoms, 9 k-points, bands at 6 k-points): 6.5 min on 32 vCPUs (AMD EPYC).", "Together these used 4.7 vCPU-hours."]}}